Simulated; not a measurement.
{"formula": "EuPd3", "space_group": "Pm-3m", "property": "relaxed structure and formation energy", "method": {"name": "r²SCAN", "program": "dft", "known_error": "On alloys and other crystals with few anions or none in our tests, it missed measured formation enthalpies by 0.05 eV per atom and volumes by 1.5% on average. Its competing phases and elements may have used one too. Put on one zero, their energies agreed within 0.13 meV per atom in nine of ten, but about one magnetic run in fifty ended in another state."}, "notes": ["A learned potential took the relaxation's first steps, and DFT finished it. No distortion of lower symmetry was looked for, except any that an order of spins or orbitals brings, so the crystal may be unstable against one.", "The hull is built from a list of measured and predicted phases of these elements, in the same method. Most of those were relaxed by a learned potential and then loosely by DFT, which in a few left the potential's cell as it was.", "In our tests the cohesive energies of 22 transition metals missed by 0.4 eV per atom on average, and a compound carries its elements' errors in proportion.", "The states at the Fermi level are averaged over about 0.1 eV.", "A real form can lie above another if it is made at high pressure or temperature. DFT can also misrank two forms, as r²SCAN puts rutile above anatase, and hcp Co above bcc.", "r²SCAN puts Eu's filled 4f levels too high, which narrows the gap of a compound of divalent Eu or closes it, and its volume can be 5% too small. It also binds trivalent Eu too weakly, by about 0.6 eV for each Eu atom beyond its usual error, in our test against measurement.", "r²SCAN can choose the wrong magnetic order in a metal."], "structure": {"cell": {"a": 4.153}, "sites": [["Eu", "1a", 0, 0, 0], ["Pd", "3c", 0, 0.5, 0.5]], "relaxed_in": "r²SCAN", "before_relaxation": {"source": "a calculated one from the Materials Project", "space_group": "Pm-3m", "cell": {"a": 4.166}, "sites": [["Eu", "1a", 0, 0, 0], ["Pd", "3c", 0, 0.5, 0.5]]}}, "values": {"formation_energy_eV_per_atom": -0.572, "energy_above_hull_meV_per_atom": 42, "cohesive_energy_eV_per_atom": 4.19, "band_gap_eV": 0.0, "states_at_fermi_level_per_eV_per_atom": 1.51, "unenhanced_sommerfeld_coefficient_mJ_per_K2_per_mol_of_atoms": 3.56, "density_g_per_cm3": 10.92, "volume_Å3_per_atom": 17.91, "magnetic_order": "antiferromagnetic", "kind_of_order_is_decided_in_this_method": true, "net_moment_μB_per_formula_unit": 0.0, "dimensions_of_bonding": 3, "is_polar": false, "nearest_neighbours_Å": {"Eu–Pd": 2.94}, "neighbours": {"Eu": "12 Pd at 2.94 Å [cuboctahedron]", "Pd": "4 Eu at 2.94 Å and 8 Pd at 2.94 Å [cuboctahedron]"}, "lowest_mixture_of_other_formulas": [{"formula": "Eu2Pd7", "space_group": "R-3m", "share_of_atoms": 0.75, "formation_energy_eV_per_atom": -0.554, "structure_is_by_analogy": true}, {"formula": "EuPd2", "space_group": "Fd-3m", "share_of_atoms": 0.25, "formation_energy_eV_per_atom": -0.749, "structure_is_from": "the Materials Project"}], "energy_above_that_mixture_meV_per_atom": 31}, "measured": ["Measurements find no magnetic order, on single crystals and polycrystals (quoted by Kölsch et al., arXiv:2306.05355, 2023).", "The measured valence of the f ion is 3.00, by x-ray absorption spectroscopy (quoted by Schmitt et al., arXiv:1203.1865, 2012)."], "notes_on_the_results": {"notes": ["The formation energy is relative to distorted bcc Eu (antiferromagnetic in r²SCAN) and fcc Pd (ferromagnetic in r²SCAN, unlike the real metal; the moments lower it by about 10 meV per atom).", "The crystal lies 42 meV per atom above another structure of this formula, one built by analogy with a form of PrNi₃, in space group R-3m. That structure has a formation energy of −0.614 eV per atom and 18.8 Å³ per atom, and is listed with 12 atoms in its primitive cell. On its own mesh of k-points, that structure's gap is zero in r²SCAN.", "The relaxed crystal is itself among the listed phases, one from the Materials Project, and the Materials Project or the COD lists a sample in its space group."]}, "run_times": {"relaxation_and_ground_state": ["r²SCAN single point (4 atoms, 128 k-points, spin-polarised): 8 s on 4 vCPUs (AMD EPYC).", "r²SCAN relaxation (4 atoms, 500 k-points, spin-polarised, 5 steps): 45 s on 4 vCPUs (AMD EPYC).", "r²SCAN relaxation (4 atoms, 3,456 k-points, spin-polarised, 4 steps): 42 s on 16 vCPUs (AMD EPYC).", "r²SCAN single point, 5 runs (spin-polarised, light settings): from 16 s (8 atoms, 7×7×7 k-mesh) to 54 s (8 atoms, 432 k-points) on 4 vCPUs (AMD EPYC), summing to 2.4 min.", "r²SCAN single point (8 atoms, 1,728 k-points, spin-polarised): 37 s on 16 vCPUs (AMD EPYC).", "r²SCAN single point with band energies (8 atoms, 1,728 k-points, bands at 160 k-points, spin-polarised): 44 s on 16 vCPUs (AMD EPYC).", "Together these used 46 vCPU-minutes."]}}